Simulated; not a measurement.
{"formula": "V6Sn2C", "space_group": "P-62m", "property": "plasma frequency and Fermi velocity", "method": {"name": "r²SCAN", "program": "The DFT code and BoltzTraP2 26.3.1", "known_error": "In our tests on 28 metals, its plasma frequencies missed the measured ones by 13% in the median and were mostly too high, most of all in the magnets Fe and FeSn, at 1.7 and 2.6 times the measured."}, "notes": ["BoltzTraP2 interpolated the bands from 381 irreducible k-points. The sums over the Fermi surface are at 300 K, without spin–orbit coupling, averaged over magnetic domains. The plasma frequency is Drude's, unscreened. All electrons are taken to have one mean free path λ, which isn't calculated. Correlations that make electrons heavier are left out.", "These are the figures of the magnetic order that is given, and can change much with that order.", "The remaining notes are on the crystal's structure and ground state.", "r²SCAN can give a metal moments that are too large, or that the real one lacks, and can choose the wrong order."], "values": {"plasma_frequency_eV": 2.17, "rms_fermi_velocity_1e5_m_per_s": 2.47, "resistivity_times_mean_free_path_1e-16_ohm_m2": 27.4, "lowest_plasma_frequency_eV": 2.02, "highest_plasma_frequency_eV": 2.45, "resistivity_times_mean_free_path_along_best_axis_1e-16_ohm_m2": 21.4, "resistivity_times_mean_free_path_along_worst_axis_1e-16_ohm_m2": 32.0}, "structure": {"cell": {"a": 6.972, "c": 3.093}, "sites": [["V", "3f", 0.224, 0, 0], ["V", "3g", 0.6671, 0, 0.5], ["Sn", "2c", "1/3", "2/3", 0], ["C", "1b", 0, 0, 0.5]], "relaxed_in": "r²SCAN", "starting_structure": "a calculated one from the Alexandria database"}, "ground_state": {"method": "r²SCAN", "program": "dft", "energy_above_hull_meV_per_atom": 105, "magnetic_order": "antiferromagnetic"}, "notes_on_the_results": {"notes": ["The plasma frequency is 2.02 eV in the ab plane and 2.45 along c, with a root mean square of 2.17. On their own k-mesh, these sums have 0.43 states per eV and atom at the Fermi level.", "The resistivity times λ is 32.0 × 10⁻¹⁶ Ω m² in the ab plane and 21.4 along c, with a harmonic mean of 27.4."]}, "run_times": {"this_property": ["r²SCAN single point with band energies, 5 runs (18 atoms, 384 k-points, spin-polarised): from 48 s (bands at 66 k-points) to 2.6 min (bands at 320 k-points) on 16 vCPUs (AMD EPYC), summing to 9.3 min.", "BoltzTraP2, band interpolation and Boltzmann transport, 3 runs (18 atoms, 16 bands): from 3 s (66 irreducible k-points) to 6 s (381 irreducible k-points) on 4 vCPUs (AMD EPYC), summing to 12 s.", "Together these used 2.5 vCPU-hours."]}}